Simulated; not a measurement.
{"formula": "Rb2GeS3", "space_group": "C2/m", "property": "Seebeck coefficient against doping and temperature", "of": {"carriers": "holes"}, "method": {"name": "Boltzmann equation at a constant relaxation time, on HSE06's bands with spin–orbit coupling, as our own script fitted them to its levels and r²SCAN's", "program": "The DFT code and BoltzTraP2 26.3.1", "known_error": "In our only tests with gaps over 1 eV in r²SCAN, on three oxides and TiCoSb, whose gaps reach 2.2 eV, it fell short of all 14 measured coefficients, typically by a third."}, "notes": ["BoltzTraP2 interpolated the bands from 128 k-points that symmetry leaves distinct, and misses further points near the edges by about 2 meV.", "Each mass is that of one parabolic band with as many holes and the same conductivity or Seebeck coefficient.", "The values without an axis are for grains of all orientations side by side. In so low a symmetry the axes are the conductivity's principal ones, which are found anew at each doping and temperature.", "While one sign of carrier conducts, the coefficient depends on how the relaxation time changes with energy, and not on its length. The second set of values has scattering in proportion to the density of states, which in doped crystals missed measurements by more, nearly always falling short, and sometimes had the wrong sign.", "Doping only moves the Fermi level in the static crystal's bands, which is crude at 10²¹ per cm³. Phonon drag and polarons are left out, and whether the crystal can be so doped or so heated isn't calculated.", "The remaining notes are on the crystal's structure and ground state.", "The gap in r²SCAN+rVV10 is typically 20 to 30% too narrow, by our tests."], "caution": "Some of these results are doubtful; see the notes after them.", "structure": {"cell": {"a": 13.328, "b": 6.864, "c": 9.581, "beta": 124.89}, "sites": [["Rb", "4i", 0.082, 0, 0.3626], ["Rb", "4i", 0.3059, 0, 0.1844], ["Ge", "4i", 0.3804, 0, 0.8144], ["S", "4g", 0, 0.2552, 0], ["S", "4i", 0.2035, 0, 0.7739], ["S", "4i", 0.3873, 0, 0.5949]], "relaxed_in": "r²SCAN+rVV10", "starting_structure": "a measured one from the Crystallography Open Database"}, "values": {"net_doping_per_cm3": [1e+18, 1e+19, 1e+20, 1e+21], "seebeck_coefficient_microvolt_per_K": {"300 K": [648, 450, 261, 105], "600 K": [758, 560, 363, 177], "900 K": [811, 613, 415, 222]}, "seebeck_coefficient_with_scattering_by_density_of_states_microvolt_per_K": {"300 K": [549, 352, 164, 16], "600 K": [672, 474, 278, 98], "900 K": [741, 542, 345, 157]}, "seebeck_coefficient_by_axis_microvolt_per_K": {"best conducting": {"300 K": [653, 456, 266, 104], "600 K": [762, 563, 367, 181], "900 K": [815, 617, 419, 226]}, "second": {"300 K": [630, 432, 241, 79], "600 K": [735, 537, 340, 156], "900 K": [797, 599, 401, 211]}, "third": {"300 K": [668, 471, 286, 149], "600 K": [781, 583, 386, 194], "900 K": [817, 619, 421, 223]}}, "conductivity_over_relaxation_time_1e18_per_ohm_m_s": {"300 K": [0.01, 0.099, 0.95, 6.5], "600 K": [0.0052, 0.052, 0.51, 4.2], "900 K": [0.0035, 0.035, 0.35, 3.1]}, "conductivity_over_relaxation_time_by_axis_1e18_per_ohm_m_s": {"best conducting": {"300 K": [0.017, 0.17, 1.6, 12], "600 K": [0.0091, 0.091, 0.89, 7.4], "900 K": [0.0062, 0.062, 0.61, 5.6]}, "second": {"300 K": [0.0092, 0.091, 0.86, 5.0], "600 K": [0.004, 0.04, 0.39, 3.0], "900 K": [0.0025, 0.025, 0.24, 2.1]}, "third": {"300 K": [0.0039, 0.039, 0.37, 3.1], "600 K": [0.0026, 0.025, 0.25, 2.3], "900 K": [0.0018, 0.018, 0.18, 1.7]}}, "fermi_level_below_the_valence_band_top_eV": {"300 K": [-0.13, -0.07, 0.0, 0.08], "600 K": [-0.34, -0.22, -0.1, 0.03], "900 K": [-0.57, -0.39, -0.22, -0.03]}, "conductivity_mass_in_electron_masses": {"300 K": [2.8, 2.8, 3.0, 4.3], "600 K": [5.4, 5.4, 5.5, 6.7], "900 K": [8.0, 8.0, 8.1, 9.0]}, "seebeck_mass_in_electron_masses": {"300 K": [3.3, 3.3, 3.4, 3.8], "600 K": [3.9, 3.9, 3.9, 3.9], "900 K": [3.9, 3.9, 3.9, 3.9]}, "highest_power_factor_over_relaxation_time_1e10_W_per_m_K2_s": {"300 K": 8.5, "600 K": 13, "900 K": 15}, "doping_at_that_power_factor_per_cm3": {"300 K": 4e+20, "600 K": 9e+20, "900 K": 1e+21}, "seebeck_coefficient_at_that_power_factor_microvolt_per_K": {"300 K": 159, "600 K": 183, "900 K": 222}, "gap_of_these_bands_eV": 3.39}, "ground_state": {"method": "r²SCAN+rVV10", "program": "dft", "energy_above_hull_meV_per_atom": 0, "magnetic_order": "none"}, "notes_on_the_results": {"notes": ["The bands are r²SCAN's, corrected by a fit to HSE06's own levels at 37 k-points. Near the edges the fit misses a point that is left out of it by about 6 meV, on average.", "The bands have a gap of 3.39 eV, against a gap of 2.66 eV in r²SCAN with spin–orbit coupling.", "Within 0.3 eV of their top, the valence bands have maxima at Γ (one valley), at the zone-boundary point k = (1, 0, 0) (one valley, 0.04 eV lower) and at the zone-boundary point k = (1, 0, −0.5) (one valley, 0.29 eV lower). Here k is in the reciprocal axes of the conventional cell. Valleys with a barrier of under 15 meV between them count as one.", "The highest power factor is sought among the dopings of 10¹⁷ to 10²¹ per cm³ that give the coefficient the carriers' own sign, and leave the Fermi level within 0.5 eV of the gap. At 900 K it is still rising at one of those limits.", "The remaining notes are on the crystal's structure and ground state.", "Learned potentials relaxed some other structures of this formula and put them higher, and DFT didn't calculate them, so one may still be lower."]}, "run_times": {"this_property": ["r²SCAN single point, 2 runs (12 atoms): 7 s (30 k-points) and 13 s (108 k-points) on 4 vCPUs (AMD EPYC).", "r²SCAN single point with band energies (12 atoms, 30 k-points, bands at 69 k-points): 7 s on 16 vCPUs (AMD EPYC).", "r²SCAN single point with band energies (12 atoms, 30 k-points, bands at 11 k-points): 9 s on 4 vCPUs (AMD EPYC).", "r²SCAN+SOC single point with band energies, 4 runs (12 atoms, 30 k-points): from 11 s (bands at 7 k-points) to 41 s (bands at 115 k-points) on 16 vCPUs (AMD EPYC), summing to 87 s.", "Gaussian-process model of a hybrid's correction to the bands, 3 runs: 1 to 2 s each on 4 vCPUs (AMD EPYC), summing to 5 s.", "HSE06+SOC single point with band energies, 2 runs (12 atoms, 16 k-points, light settings): 82 s (bands at 12 k-points) and 2.1 min (bands at 18 k-points) on 16 vCPUs (AMD EPYC).", "BoltzTraP2, band interpolation and Boltzmann transport (12 atoms, 11 bands, 128 irreducible k-points): 5 s on 4 vCPUs (AMD EPYC).", "BoltzTraP2, band interpolation and search for valleys (12 atoms, 11 bands, 128 irreducible k-points): 2 s on 4 vCPUs (AMD EPYC).", "Together these used 84 vCPU-minutes."]}}